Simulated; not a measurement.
{"formula": "Y3Cu8In", "space_group": "R3m", "property": "Bader charges", "method": {"name": "r²SCAN, with Bader's analysis of the density", "program": "our DFT code", "known_error": "In our tests on over 100 crystals, our DFT code's and VASP's mean charges of an element differed by 0.01 e in the median, and by about 0.3 e at most, in perchlorates, where our DFT code's match a calculation with all the electrons."}, "notes": ["Sites are numbered by element in the order of the structure's list, and are given only where an element's atoms differ by 0.05 e or more.", "A Bader charge is not an oxidation state: in a salt it's usually smaller, and in an alloy it also counts how the atoms share the space.", "Our own script averages the atoms' charges, and gives any maximum of the density on a bond between two like atoms of a non-metal or metalloid to those atoms.", "Electrons between the atoms, as in an electride, count as an atom's unless the density has a maximum there."], "values": {"mean_charges_e": {"Y": 1.54, "Cu": -0.56, "In": -0.18}, "charges_of_unlike_sites_e": {"Y1": 1.57, "Y2": 1.52, "Y3": 1.53, "Cu1": -0.37, "Cu2": -0.72, "Cu3": -0.62, "Cu4": -0.5}, "mean_basin_volumes_Å3": {"Y": 15.2, "Cu": 15.9, "In": 21.5}}, "structure": {"cell": {"a": 5.145, "c": 25.438}, "sites": [["Y", "3a", 0, 0, 0], ["Y", "3a", 0, 0, 0.1256], ["Y", "3a", 0, 0, 0.5088], ["Cu", "3a", 0, 0, 0.3156], ["Cu", "3a", 0, 0, 0.817], ["Cu", "9b", 0.1668, 0.8332, 0.3995], ["Cu", "9b", 0.1695, 0.8305, 0.8995], ["In", "3a", 0, 0, 0.6321]], "relaxed_in": "r²SCAN", "starting_structure": "a calculated one from the Alexandria database"}, "ground_state": {"method": "r²SCAN", "program": "our DFT code", "energy_above_hull_meV_per_atom": 85, "magnetic_order": "none"}, "run_times": {"this_property": ["Our DFT code, r²SCAN single point with Bader charges (12 atoms, 500 k-points): 83 s on 4 vCPUs (Intel Xeon)."]}}